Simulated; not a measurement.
{"formula": "Fe2CoGe", "space_group": "F-43m", "property": "surface energy and work function", "of": {"face": "(1 1 0)", "termination": "Fe2CoGe, with Fe2CoGe at 2.01 Å beneath it as cut"}, "method": {"name": "r²SCAN on a slab", "program": "dft", "known_error": "In our r²SCAN tests on four faces of Fe and Ni, work functions were 0.25 to 1.0 eV too low, and Fe's mean surface energy matched measurement; other magnets' are untested."}, "notes": ["The slab was started in the crystal's magnetic order, and no other was tried at the face.", "The surface stress is rough: in our test on one face of a metal, it went from 0.8 to 1.9 N/m with the mesh and the thickness.", "The moments are sizes, for each element's outermost atoms, however deep those lie. Each is within a sphere whose radius is about 0.4 of its atom's shortest bond, so a change in that bond at the face changes the value by that alone.", "The cut breaks 26.2 Fe–Co (2.46 to 2.85 Å), 26.2 Fe–Ge (2.46 to 2.85 Å), 8.7 Co–Ge (2.46 Å) and 8.7 Fe–Fe (2.46 Å) bonds per nm², for the two new faces together.", "The slab is bare and stoichiometric. A learned potential (PET-OMat) chose its cut and starting positions, from which r²SCAN relaxed it. A reconstruction may have been missed, and no other thickness was tried.", "The remaining notes are on the crystal's structure and ground state.", "r²SCAN puts the magnetic metals Cr, Fe and Co too low in energy beside many of their compounds, so one that has been made can seem unstable, most of all where that element is among its competing phases.", "r²SCAN can give a metal moments that are too large, or that the real one lacks, and can choose the wrong order."], "structure": {"cell": {"a": 5.692}, "sites": [["Fe", "4a", 0, 0, 0], ["Fe", "4c", 0.25, 0.25, 0.25], ["Co", "4b", 0.5, 0.5, 0.5], ["Ge", "4d", 0.75, 0.75, 0.75]], "relaxed_in": "r²SCAN", "starting_structure": "a calculated one from the Materials Cloud three-dimensional crystals database, as copied in the data set Massive Atomic Diversity", "slab": {"atoms": 24, "thickness_A": 12.1, "surface_cell": {"a": 4.02, "b": 5.69, "gamma": 90.0}}}, "values": {"surface_energy_J_per_m2": 1.85, "work_function_eV": 4.63, "tensile_surface_stress_averaged_over_directions_N_per_m": 2.1, "outer_atoms_move_out_from_slab_middle_A": {"Fe": {"least": -0.07, "greatest": 0.13}, "Co": -0.06, "Ge": 0.14}, "moment_within_spheres_of_topmost_atoms_μB": {"Fe": 2.9, "Co": 1.59}, "their_moment_within_spheres_in_the_crystal_μB": {"Fe": {"least": 2.02, "greatest": 2.84}, "Co": 1.33}}, "ground_state": {"method": "r²SCAN", "program": "dft", "energy_above_hull_meV_per_atom": 47, "magnetic_order": "ferromagnetic"}, "run_times": {"this_property": ["The learned potential PET-OMat, screening and relaxations of candidate slabs, 3 runs (at most 96 atoms): from 23 s (1 face) to 70 s (7 faces) on 16 vCPUs (AMD EPYC), summing to 1.9 min.", "r²SCAN relaxation in a fixed cell, 5 runs (spin-polarised, cell with vacuum): from 2.0 min (16 atoms, 81 k-points, 5 steps) to 46 min (32 atoms, 54 k-points, 8 steps) on 16 vCPUs (AMD EPYC), summing to 73 min.", "r²SCAN single point, 7 runs (spin-polarised): from 47 s (16 atoms, 196 k-points, cell with vacuum) to 12 min (32 atoms, 100 k-points, cell with vacuum) on 16 vCPUs, summing to 44 min.", "r²SCAN single point, 3 runs (4 atoms, spin-polarised): from 2.2 min (3,920 k-points) to 7.6 min (4,620 k-points) on 4 vCPUs (AMD EPYC), summing to 12 min.", "Together these used 32 vCPU-hours.", "These runs were for 5 cuts of its faces together."]}}